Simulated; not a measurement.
{"formula": "CsLaZn2Cl8", "space_group": "R-3", "property": "effective masses", "method": {"name": "r²SCAN+rVV10 without spin–orbit coupling or phonons, as the bare bands' conductivity masses, averaged over each edge's carriers at 300 K", "program": "The DFT code and BoltzTraP2 26.3.1"}, "notes": ["A carrier's mass is the harmonic mean over directions.", "The distance to the next band is the least at one k-point, among the states within 0.1 eV of the edge.", "A density-of-states mass gives the effective density of states at 300 K, and can lie under the conductivity mass where a band isn't parabolic.", "Values are capped at 50 mₑ. A heavier mass is only rough, and the interpolation's noise can make it far too light.", "Coordinates of k are in the reciprocal axes of the conventional cell.", "The remaining notes are on the crystal's structure and ground state.", "The gap of a halide in r²SCAN+rVV10 is typically 25 to 35% too narrow, by our tests."], "caution": "Some of these results are doubtful; see the notes after them.", "values": {"electron_mass_mₑ": "over 50", "electron_masses_by_direction_mₑ": {"in the ab plane": "over 50", "along c": "over 50"}, "electron_density_of_states_mass_mₑ": 39, "effective_density_of_conduction_states_at_300_K_per_cm3": 6.1e+21, "conduction_bottom_at": "Γ", "distance_to_the_next_conduction_band_eV": 0.01, "hole_mass_mₑ": 9.5, "hole_masses_by_direction_mₑ": {"in the ab plane": 6.6, "along c": "over 50"}, "hole_density_of_states_mass_mₑ": 13, "effective_density_of_valence_states_at_300_K_per_cm3": 1.1e+21, "valence_top_at": "near k = (0.64, −0.32, 0.71)", "distance_to_the_next_valence_band_eV": 0.0}, "structure": {"cell": {"a": 6.469, "c": 27.936}, "sites": [["Cs", "3a", 0, 0, 0], ["La", "3b", 0, 0, 0.5], ["Zn", "6c", 0, 0, 0.2563], ["Cl", "6c", 0, 0, 0.3344], ["Cl", "18f", -0.0051, 0.3513, 0.4422]], "relaxed_in": "r²SCAN+rVV10", "starting_structure": "a calculated one from the Alexandria database"}, "ground_state": {"method": "r²SCAN+rVV10", "program": "dft", "energy_above_hull_meV_per_atom": 56, "magnetic_order": "none"}, "notes_on_the_results": {"notes": ["Electrons, whose edge lies at Γ: 240 mₑ in the ab plane and 680 along c, with a harmonic mean of 300. Their density-of-states mass, with all bands and valleys, is 38.9 mₑ. At the edge's own wavevector, the next band lies 0.03 eV higher. Among the states within 0.1 eV of the edge, that vertical distance falls to about 0.01 eV.", "Holes, whose edge lies at a point near k = (0.64, −0.32, 0.71): 6.58 mₑ in the ab plane and 97 along c, with a harmonic mean of 9.54. Their density-of-states mass, with all bands and valleys, is 12.6 mₑ. At the edge's own wavevector, the next band lies 0.38 eV lower. Among the states within 0.1 eV of the edge, that vertical distance falls to zero.", "HSE06 puts the conduction bottom at zone-boundary point k = (0, 0.5, 1), so the electrons' masses may differ from these.", "With spin–orbit coupling the conduction bottom is at the zone-boundary point k = (0, 0, 1.5), so the electrons' masses may differ from these.", "With spin–orbit coupling the valence top is at Γ, so the holes' masses may differ from these."], "on_the_method": {"known_error": "We have no test on bands as narrow as its electrons' and holes', whose masses depend strongly on the functional, and whose real carriers often hop as small polarons."}}, "run_times": {"this_property": ["r²SCAN+rVV10 single point with band energies, 4 runs (12 atoms, 32 k-points): from 8 s (bands at 35 k-points) to 25 s (bands at 320 k-points) on 16 vCPUs, summing to 64 s.", "r²SCAN+rVV10 single point with band energies, 2 runs (12 atoms, 32 k-points): 8 s (bands at 1 k-point) and 16 s (bands at 25 k-points) on 4 vCPUs (Intel Xeon).", "BoltzTraP2, band interpolation and Boltzmann transport (12 atoms, 11 bands, 266 irreducible k-points): 7 s on 4 vCPUs (Intel Xeon).", "Together these used 19 vCPU-minutes."]}}